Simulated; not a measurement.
{"formula": "Y2TiNbSi2", "space_group": "P-4m2", "property": "phonon-limited electrical resistivity", "method": {"name": "An attempt at harmonic phonons and their coupling to each spin's electrons by linear response in PBEsol, without spin–orbit coupling, and then at the Boltzmann equation with the spins held as they came out, whose result our own script scales to the converged plasma energies", "program": "dft"}, "notes": ["Magnons and disorder of the spins are left out. They add to the resistivity and mix the two spins' currents, the more so the nearer the ordering temperature is, which isn't calculated here.", "These numbers are for spins that are held in order, which can itself make directions differ. If the real crystal orders only below 300 K, or not at all, then at 300 K its current isn't polarised, and any disordered moments may scatter more than the phonons do.", "It's in PBEsol since we don't run r²SCAN's linear response on magnets.", "The remaining notes are on the crystal's structure and ground state.", "r²SCAN can give a metal moments that are too large, or that the real one lacks, and can choose the wrong order."], "caution": "Some of these results are doubtful; see the notes after them.", "structure": {"cell": {"a": 4.004, "c": 7.738}, "sites": [["Y", "2g", 0, 0.5, 0.3481], ["Ti", "1a", 0, 0, 0], ["Nb", "1b", 0.5, 0.5, 0], ["Si", "2g", 0, 0.5, 0.764]], "relaxed_in": "r²SCAN", "starting_structure": "a calculated one from the Open Quantum Materials Database"}, "values": {"resistivity_300K_microohm_cm": null}, "ground_state": {"method": "r²SCAN", "program": "dft", "energy_above_hull_meV_per_atom": 8, "magnetic_order": "antiferromagnetic"}, "notes_on_the_results": {"notes": ["No value is given. PBEsol loses or turns 45% of its moments, so the response would be of another state than the ground state's. Either state may be the real one.", "Its moments change by 100% with the smearing and k-points of the linear response, so they are too fragile for it. The run's numbers follow all the same. They may be far off.", "The DFT code relaxed the crystal again in PBEsol, starting from the ground state's magnetic order, where its volume is 3.1% smaller. The moments within its atoms' spheres are 49% below the ground state's. Linear response gave its harmonic phonons and their coupling to each spin's electrons, on a mesh that stands for a supercell 12 Å wide.", "With the spins held as they came out, the Boltzmann equation gives a perfect crystal 76.5 μΩ cm from phonons at 300 K, as the inverse of its mean conductivity. It is 65.3 in the plane of a and b, and 116 along c. The mean free path, weighted by the current, is 3.23 nm.", "Carriers, in PBEsol: those of each spin have a plasma energy of 1.75 eV and 0.47 states per eV per atom, with λ = 0.32 and λ_tr = 0.39. λ_tr counts each collision by how much it turns the current.", "The two spins conduct alike along every direction, so the current isn't polarised.", "By Drude's formula, the resistivity is scaled from the plasma energies on the Fermi surface's mesh to the converged ones. On half as many points along each axis of that mesh, it differs by up to 17%. For a spin that carries much of the current, the density of states on the mesh for the Fermi surface is 8% below the converged one, so λ is probably about as much too low. The phonons' own mesh wasn't refined. The phonons were calculated directly at none of the wavevectors that would double the magnetic cell, so an instability there could be missed."], "on_the_method": {"known_error": "It leaves out magnons and disorder of the spins, and in our tests it gave 0.24 to 0.79 times the measured resistivities of seven magnets that are ordered at 300 K, and Fe's current a polarisation of 21%, against 77% measured in a film (arXiv:2412.20531). Those runs had passed the checks that this one failed."}}, "run_times": {"this_property": ["PBEsol single point, 2 runs (12 atoms, spin-polarised): 27 s (32 k-points) and 66 s (392 k-points) on 4 vCPUs (Intel Xeon).", "PBEsol relaxation (12 atoms, 243 k-points, spin-polarised, 6 steps): 31 s on 16 vCPUs (Intel Xeon).", "PBEsol DFPT electron–phonon coupling with its ground state and Boltzmann resistivity (12 atoms, 243 k-points, 9-point q-mesh, 4,608-point fine k- and q-mesh, spin-polarised): 89 min on 60 vCPUs (Intel Xeon).", "Together these used 89 vCPU-hours."]}}